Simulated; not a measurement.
{"formula": "FeCr2Se4", "space_group": "C2/m", "property": "orbital make-up of the electronic states", "method": {"name": "r²SCAN, with Löwdin's projections of the states", "program": "our DFT code", "known_error": "In our tests on 61 crystals, our DFT code and VASP agreed within 0.05 eV on a centre and 1 point on a share nine times in ten, but another choice of orbitals often changes a share by 10 to 60% of itself, and typically moves a centre by 0.1 eV, or by 0.3 for an early metal's d and 0.7 for a metal's p."}, "notes": ["Our DFT code projects the states on free atoms' orbitals, made orthogonal by Löwdin's method, and our own script averages over energy, so counts and shares are approximate.", "A shell's centre is the mean energy of the middle 80% of its filled states, over all its element's atoms, and its marks are the means around their 10% and 90% points. Its count includes its share of the bonds, so a formally empty shell has one too.", "Energies are from the valence-band top, and states are counted down to −12 eV, or −17 for Cr 3d and Se 4p. A shell may have gaps between its marks, so its centre is a mean and needn't be a level. Weight in a distant band can pull a mark far out, and the centre too.", "The shares of the highest filled and the lowest empty state are means over any states that are degenerate with them. Those within 0.3 eV can differ, since a flatter band nearby can outweigh that state.", "The rest of the states lies in shells that aren't named, such as most elements' outer s, or in no orbital, as between the atoms. Most metals' empty p shells aren't projected on, so their neighbours' counts and shares take in part of that weight.", "These states are calculated without spin–orbit coupling, which would split Se 4p.", "The remaining notes are on the crystal's structure and ground state.", "r²SCAN's large moments can open a gap in a chalcogenide or pnictide of Fe, Co or Ni that is really a metal, as FeSe is, though a real gap may also be over twice as wide.", "r²SCAN can choose the wrong magnetic order, or give one to a crystal that really has none."], "caution": "The crystal's structure or ground state is in some doubt; see the notes after the results.", "structure": {"cell": {"a": 13.467, "b": 3.65, "c": 6.291, "beta": 118.43}, "sites": [["Fe", "2a", 0, 0, 0], ["Cr", "4i", 0.2563, 0, 0.2374], ["Se", "4i", 0.1228, 0, 0.7908], ["Se", "4i", 0.3643, 0, 0.7029]], "relaxed_in": "r²SCAN", "starting_structure": "a calculated one from the Materials Project"}, "values": {"filled_shells": {"Fe 3d": {"electrons_per_atom": 6.4, "centre_eV": -3.33, "lower_mark_eV": -5.1, "upper_mark_eV": -0.5}, "Cr 3d": {"electrons_per_atom": 4.8, "centre_eV": -2.4, "lower_mark_eV": -5.1, "upper_mark_eV": -1.0}, "Se 4p": {"electrons_per_atom": 4.7, "centre_eV": -3.32, "lower_mark_eV": -5.5, "upper_mark_eV": -1.1}}, "shares_within_0.3_eV_of_the_valence_band_top_percent": {"Fe 3d": 60, "Se 4p": 23, "Cr 3d": 13, "the rest": 4}, "shares_within_0.3_eV_of_the_conduction_band_bottom_percent": {"Fe 3d": 70, "Cr 3d": 16, "Se 4p": 9, "the rest": 5}, "shares_of_the_highest_filled_state_percent": {"Se 4p": 68, "Fe 3d": 18, "Cr 3d": 11, "the rest": 4}, "shares_of_the_lowest_empty_state_percent": {"Fe 3d": 75, "Cr 3d": 14, "Se 4p": 6, "the rest": 6}}, "ground_state": {"method": "r²SCAN", "program": "our DFT code", "energy_above_hull_meV_per_atom": 23, "magnetic_order": "antiferromagnetic"}, "notes_on_the_results": {"notes": ["The remaining notes are on the crystal's structure and ground state.", "Against the structure on which the magnetic orders were first compared, the lowest one's relaxation strains the crystal by up to 2.0% and shifts atoms by up to 0.06 Å."]}, "run_times": {"this_property": ["Our DFT code, r²SCAN single point with density of states (14 atoms, 9×9×9 k-mesh, 16×16×16 k-mesh for the density of states, spin-polarised): 5.9 min on 16 vCPUs (Intel Xeon)."]}}